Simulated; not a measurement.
{"formula": "In2Se5", "space_group": "Cc", "property": "surface energy and band edges", "of": {"face": "(0 0 1)", "terminations": ["Se, with Se at 0.25 Å and In at 0.62 Å beneath it as cut", "Se, with Se at 0.30 Å and In at 0.69 Å beneath it as cut"]}, "method": {"name": "r²SCAN+rVV10 on a slab, with HSE06 for the band edges that are marked so", "program": "dft", "known_error": "In our tests on ten faces, ionisation energies were on average 0.4 eV off in HSE06 and 0.8 in r²SCAN, and up to 1.1 and 1.7 too low (MgO), and seven faces' affinities 0.3 and 0.4 eV off on average, and up to 0.9 and 1.2; the surface energy is untested."}, "notes": ["Layers, chains or molecules can stay where the learned potential left them, with forces under the limit, so the outer atoms' moves are unsure.", "The cut breaks only long contacts, 6.3 In–Se (3.42 to 3.45 Å) per nm², for the two new faces together.", "The slab's two sides differ, so its energy and stress are their means, and any pair of numbers is in the order of the terminations.", "The slab is bare and stoichiometric. A learned potential (PET-OMat) chose its cut and starting positions, from which r²SCAN+rVV10 relaxed it, with its middle held. A reconstruction may have been missed.", "The remaining notes are on the crystal's structure and ground state.", "The gap in r²SCAN+rVV10 is typically 20 to 30% too narrow, by our tests."], "structure": {"cell": {"a": 4.091, "b": 15.516, "c": 12.247, "beta": 93.76}, "sites": [["In", "4a", 0, -0.0025, 0], ["In", "4a", 0.0418, 0.3797, 0.1914], ["Se", "4a", 0.0438, 0.0156, 0.7234], ["Se", "4a", 0.0786, 0.311, 0.6002], ["Se", "4a", 0.405, 0.3442, 0.4496], ["Se", "4a", 0.4629, 0.2765, 0.7476], ["Se", "4a", 0.4907, 0.1058, 0.4704]], "relaxed_in": "r²SCAN+rVV10", "starting_structure": "a guess, made by putting other elements into another crystal's structure, and relaxing or resizing it with learned potentials", "slab": {"atoms": 28, "thickness_A": 24.4, "surface_cell": {"a": 4.09, "b": 8.02, "gamma": 75.2}}}, "values": {"mean_surface_energy_J_per_m2": 0.18, "ionisation_energy_eV": [5.54, 5.5], "electron_affinity_eV": [4.13, 4.09], "ionisation_energy_hse06_eV": [5.82, 5.79], "electron_affinity_hse06_eV": [3.93, 3.89], "mean_tensile_surface_stress_averaged_over_directions_N_per_m": 0.1, "outer_atoms_move_out_from_slab_middle_A": [{"Se": 0.11}, {"Se": 0.04}]}, "ground_state": {"method": "r²SCAN+rVV10", "program": "dft", "energy_above_hull_meV_per_atom": 19, "magnetic_order": "none"}, "notes_on_the_results": {"notes": ["The remaining notes are on the crystal's structure and ground state.", "An estimate puts this formula's other structure higher. It rests on a stored DFT result in the DFT code's r²SCAN, shifted by a fit to the scale of the DFT code's r²SCAN+rVV10. Only the shift depends on a structure that a learned potential relaxed."]}, "run_times": {"this_property": ["The learned potential PET-OMat, first guess at the structure, which DFT may not use (14 atoms): 15 s on 4 vCPUs (Intel Xeon).", "The learned potential PET-OMat, screening and relaxations of candidate slabs, 2 runs (at most 128 atoms): 78 s (1 face) and 5.5 min (13 faces) on 16 vCPUs (AMD EPYC).", "r²SCAN+rVV10 single point, 4 runs (cell with vacuum): from 19 s (28 atoms, 15 k-points) to 27 s (42 atoms, 10 k-points) on 16 vCPUs (AMD EPYC), summing to 88 s.", "r²SCAN+rVV10 single point, 5 runs: from 11 s (14 atoms, 6 k-points, cell with vacuum) to 27 s (14 atoms, 15 k-points, cell with vacuum) on 4 vCPUs, summing to 1.8 min.", "r²SCAN+rVV10 relaxation in a fixed cell, 4 runs (8 k-points, cell with vacuum): from 13 s (14 atoms, 4 steps) to 83 s (42 atoms, 11 steps) on 16 vCPUs (AMD EPYC), summing to 2.9 min.", "r²SCAN+rVV10 single point with band energies, 2 runs (cell with vacuum): 60 s (28 atoms, 15 k-points, bands at 35 k-points) and 86 s (42 atoms, 10 k-points, bands at 26 k-points) on 16 vCPUs (AMD EPYC).", "r²SCAN+rVV10 single point with band energies, 2 runs (14 atoms, bands at 1 k-point): 16 s (20 k-points) and 27 s (45 k-points) on 4 vCPUs (Intel Xeon).", "HSE06 single point with band energies (14 atoms, 45 k-points, bands at 3 k-points): 74 s on 16 vCPUs (AMD EPYC).", "HSE06 single point, 2 runs (cell with vacuum): 23 s (14 atoms, 6 k-points) and 47 s (28 atoms, 3 k-points) on 16 vCPUs (AMD EPYC).", "Together these used 4.5 vCPU-hours.", "These runs were for 2 cuts of its faces together."]}}